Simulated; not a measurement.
{"material": "Al0.67Sc0.33N with Mg on 4.17% of the cation sites and Si on 4.17% of the cation sites, stress-free", "wanted": "its permittivity, stiffness and piezoelectric constants", "series": ["Wurtzites with 2 Mg on cation sites and 2 Si on cation sites, in a cell of 48 formula units, stress-free: the host changes", "Al0.67Sc0.33N with 2 Mg on cation sites and 2 X on cation sites, in a cell of 48 formula units, stress-free: the element X changes", "Al0.67Sc0.33N with n Mg on cation sites and n Si on cation sites, in a cell of 48 formula units, stress-free: the number n changes", "Al0.67Sc0.33N with 2 X on cation sites and 2 Si on cation sites, in a cell of 48 formula units, stress-free: the element X changes"], "method": "Plane-wave PAW DFT in our DFT code, at 0 K, in a neutral periodic cell of 48 formula units, Al28Sc16Si2Mg2N48, with a smooth cutoff centred at 570 eV (510 in HSE06). Structures were searched with the learned potential PET-MAD, and relaxed on the forces of r²SCAN+rVV10. The cations are in one fixed quasi-random arrangement. The cell's a and c are relaxed, and it keeps its hexagonal shape. Values in r²SCAN, PBEsol, LDA and HSE06 are each relaxed again in that functional, on its own lattice. Gaps are between the last filled and the first empty level on four k-points that include Γ, after a search for lower electronic states. Optical permittivities and Born charges are by perturbation theory, on k-points that our DFT code refines. The ions' harmonic response, the stiffness and the Berry phases are by finite differences on the k-point (¼, ¼, ¼), and in HSE06 on those four points.", "definitions": "Permittivities are relative and at fixed strain, stiffnesses are at fixed field, and piezoelectric constants are the proper ones. All are those of one domain, with no part from moving walls, hopping defects or a change of phase. Axis 3 is c, from a cation to the anion that it bonds along c, and the tensors are averaged about it. d33f = e33/C33 and e31f = e31 − e33·C13/C33 are a clamped film's, kt² = e33²/(e33² + ε₀·ε33·C33), and the sound speed is the longitudinal one at open circuit. The effective polar frequency is that at which one vibration with all the Born charges' strength would give the ions' part of the permittivity. The shifts are means along axis 3, for a field or a strain along it, and linearity is tested only there. Coordinations are Hoppe's effective ones.", "known_errors": ["Mean errors of r²SCAN+rVV10 against measurements at room temperature, with marks that were set beforehand: undoped wurtzites' stiffness, 5% on 15 values (mark 10%); undoped wurtzites' piezoelectric constants, 17% on 6 values (mark 20%); undoped wurtzites' static permittivity, 8% on 5 values (mark 15%); AlScN's stiffness, 5% on 14 values (mark 10%) and 8% on 6 changes with doping (mark 50%); AlScN's piezoelectric constants e, 10% on 11 values (mark 20%) and 22% on 2 changes with doping (mark 50%); AlScN's piezoelectric constants d, 13% on 7 values (mark 30%); d33 in wurtzite alloys other than AlScN, 57% on 4 values (mark 30%), which misses; their gain in d33, 37% on 6 changes with doping (mark 50%); AlN alloys' coupling, 36% on 7 values (mark 30%) and 65% on 2 changes with doping (mark 50%), which misses; AlN alloys' sound speed, 6% on 5 values (mark 7%) and 20% on 3 changes with doping (mark 50%); AlN alloys' static permittivity, 19% on 8 values (mark 20%); wurtzites' optical permittivity, 12% on 11 values (mark 10%) and 37% on 5 changes with doping (mark 50%), which misses.", "For AlN and its alloys alone, the sizes were off by these amounts: static permittivity −35 to +15% (9 values); constants e −13 to +24% (14 values); constants d −22 to +28% (9 values); coupling −4 to +94% (7 values); stiffness −16 to +14% (19 values); optical permittivity −6 to −3% (3 values).", "Most alloys' measured values are films' or resonators', and laboratories differ by up to about half, so that error may not all be the method's. Strained films, GaN's piezoelectric constants and hosts other than AlN, GaN and ZnO weren't checked against measurements.", "Against denser k-meshes, in three alloys, the semilocal permittivities, stiffnesses and e33 moved by 0.2% at most, and the shears' e by under 2%.", "In 8 polar cells VASP, along our DFT code's patterns of shifts, differed on average by 12.6% in the ions' part of ε33, 1.2% in e33 and 0.3% in C33.", "In 12 nitride alloys, the standard deviation between two or three quasi-random arrangements was 0 to 8% in e33, 1 to 12% in d33f and 0 to 5% in ε33."], "phases": {"wurtzite": {"static_permittivity_33": {"r²SCAN+rVV10": 12.87, "r²SCAN": 12.83, "PBEsol": 13.84, "LDA": 13.71, "HSE06": 12.69}, "static_permittivity_11": {"r²SCAN+rVV10": 9.48, "r²SCAN": 9.53, "PBEsol": 10.05, "LDA": 9.86, "HSE06": 9.3}, "optical_permittivity_33": {"r²SCAN+rVV10": 5.21, "r²SCAN": 5.19, "PBEsol": 5.72, "LDA": 5.66, "HSE06": 4.96}, "optical_permittivity_11": {"r²SCAN+rVV10": 4.97, "r²SCAN": 4.95, "PBEsol": 5.4, "LDA": 5.36, "HSE06": 4.73}, "e33_C_per_m2": {"r²SCAN+rVV10": 2.47, "r²SCAN": 2.36, "PBEsol": 2.62, "LDA": 2.81, "HSE06": 2.46}, "e31_C_per_m2": {"r²SCAN+rVV10": -0.72, "r²SCAN": -0.68, "PBEsol": -0.74, "LDA": -0.79, "HSE06": -0.7}, "e15_C_per_m2": {"r²SCAN+rVV10": -0.26, "r²SCAN": -0.24, "PBEsol": -0.26, "LDA": -0.27, "HSE06": -0.25}, "d33_pm_per_V": {"r²SCAN+rVV10": 22.8, "r²SCAN": 20.5, "PBEsol": 30.0, "LDA": 34.1, "HSE06": 22.4}, "d31_pm_per_V": {"r²SCAN+rVV10": -8.3, "r²SCAN": -7.5, "PBEsol": -10.8, "LDA": -12.1, "HSE06": -8.1}, "d15_pm_per_V": {"r²SCAN+rVV10": -2.6, "r²SCAN": -2.5, "PBEsol": -2.8, "LDA": -2.8, "HSE06": -2.4}, "d33f_pm_per_V": {"r²SCAN+rVV10": 12.09, "r²SCAN": 11.28, "PBEsol": 14.46, "LDA": 15.43, "HSE06": 12.02}, "e31f_C_per_m2": {"r²SCAN+rVV10": -2.32, "r²SCAN": -2.14, "PBEsol": -2.63, "LDA": -2.94, "HSE06": -2.28}, "thickness_coupling_kt2_percent": {"r²SCAN+rVV10": 20.8, "r²SCAN": 19.0, "PBEsol": 23.6, "LDA": 26.3, "HSE06": 20.8}, "C33_GPa": {"r²SCAN+rVV10": 204, "r²SCAN": 209, "PBEsol": 181, "LDA": 182, "HSE06": 205}, "C11_GPa": {"r²SCAN+rVV10": 305, "r²SCAN": 304, "PBEsol": 289, "LDA": 303, "HSE06": 308}, "C12_GPa": {"r²SCAN+rVV10": 147, "r²SCAN": 143, "PBEsol": 144, "LDA": 154, "HSE06": 145}, "C13_GPa": {"r²SCAN+rVV10": 133, "r²SCAN": 129, "PBEsol": 131, "LDA": 140, "HSE06": 132}, "C44_GPa": {"r²SCAN+rVV10": 99, "r²SCAN": 99, "PBEsol": 94, "LDA": 98, "HSE06": 101}, "sound_speed_along_c_km_per_s": {"r²SCAN+rVV10": 8.75, "r²SCAN": 8.76, "PBEsol": 8.39, "LDA": 8.44, "HSE06": 8.76}, "gap_eV": {"r²SCAN+rVV10": 3.48, "r²SCAN": 3.51, "PBEsol": 3.03, "LDA": 3.0, "HSE06": 4.39}, "lattice_constants_A": {"r²SCAN+rVV10": [3.263, 5.008], "r²SCAN": [3.265, 5.026], "PBEsol": [3.269, 4.99], "LDA": [3.246, 4.934], "HSE06": [3.264, 5.009]}, "what_explains_them_in_r²SCAN+rVV10": {"c_over_a": 1.535, "mean_u": 0.3941, "least_and_most_buckling_of_a_column_A": [0.34, 0.63], "volume_per_cation_site_A3": 23.09, "density_g_per_cm3": 3.374, "by_element": {"Al": {"coordination": 3.9, "bond_A": 1.906, "bader_charge_e": 2.49, "born_charge_11_33_e": [2.65, 2.77], "shift_against_N_pm_per_MV_per_cm": 0.27, "shift_against_N_pm_per_percent_of_strain": 1.09}, "Sc": {"coordination": 4.0, "bond_A": 2.071, "bader_charge_e": 1.88, "born_charge_11_33_e": [2.97, 3.22], "shift_against_N_pm_per_MV_per_cm": 0.43, "shift_against_N_pm_per_percent_of_strain": 2.24}, "Si": {"coordination": 3.9, "bond_A": 1.786, "bader_charge_e": 3.12, "born_charge_11_33_e": [3.19, 3.47], "shift_against_N_pm_per_MV_per_cm": 0.2, "shift_against_N_pm_per_percent_of_strain": 0.55}, "Mg": {"coordination": 4.0, "bond_A": 2.052, "bader_charge_e": 1.69, "born_charge_11_33_e": [1.85, 1.93], "shift_against_N_pm_per_MV_per_cm": 0.31, "shift_against_N_pm_per_percent_of_strain": 1.16}, "N": {"coordination": 3.7, "bond_A": 1.94, "bader_charge_e": -2.28, "born_charge_11_33_e": [-2.75, -2.92]}}, "largest_shear_stress_that_the_held_shape_leaves_GPa": 0.6, "effective_polar_frequency_11_33_per_cm": [608, 495], "ions'_part_of_the_permittivity_33": {"linear": 7.66, "between fields of ±1 MV/cm": 7.65}, "with_the_ions_clamped": {"e33_C_per_m2": -0.52, "C33_GPa": 364}, "ions'_part_of_e33_C_per_m2": {"linear": 2.99, "between strains of ±0.5%": 2.99}}}}, "changes": {"from": "AlN with Sc on 33.3% of the cation sites, stress-free", "the wurtzite phase's static permittivity along c": {"r²SCAN+rVV10": -0.06, "r²SCAN": -0.06, "PBEsol": -0.07, "LDA": -0.05, "HSE06": -0.09, "methods_agree_on_the_sign": "too close to tell"}, "the wurtzite phase's e33, in C/m²": {"r²SCAN+rVV10": -0.05, "r²SCAN": -0.05, "PBEsol": -0.07, "LDA": -0.04, "HSE06": -0.07, "methods_agree_on_the_sign": "yes"}, "the wurtzite phase's d33 with its plane clamped, in pm/V": {"r²SCAN+rVV10": 0.03, "r²SCAN": -0.04, "PBEsol": -0.06, "LDA": 0.14, "HSE06": -0.15, "methods_agree_on_the_sign": "no"}, "the wurtzite phase's thickness coupling kt², in %": {"r²SCAN+rVV10": -0.2, "r²SCAN": -0.3, "PBEsol": -0.4, "LDA": -0.1, "HSE06": -0.6, "methods_agree_on_the_sign": "too close to tell"}, "the wurtzite phase's C33, in GPa": {"r²SCAN+rVV10": -5, "r²SCAN": -4, "PBEsol": -4, "LDA": -5, "HSE06": -3, "methods_agree_on_the_sign": "yes"}}, "r²SCAN+rVV10_structure_of_the_wurtzite_phase": {"cell_A": [[9.789, 0.0, 0.0], [0.0, 11.303, 0.0], [0.0, 0.0, 10.016]], "fractional_positions": {"Al": "0.9992 0.0087 0.0023; 0.1655 0.2419 0.9999; 0.9971 0.1607 0.2510; 0.9934 0.0072 0.5032; 0.1530 0.2542 0.5021; 0.9947 0.1707 0.7545; 0.1586 0.9253 0.2567; 0.9907 0.4938 0.5095; 0.9954 0.6717 0.7413; 0.1605 0.9226 0.7508; 0.3327 0.1701 0.2626; 0.5062 0.4100 0.2615; 0.5099 0.2488 0.4997; 0.3383 0.4943 0.0040; 0.5026 0.7497 0.9977; 0.5095 0.9201 0.2595; 0.5133 0.7493 0.5060; 0.5047 0.9121 0.7458; 0.8347 0.2431 0.9989; 0.6692 0.1620 0.2585; 0.6742 0.9982 0.5043; 0.8326 0.2498 0.5028; 0.6728 0.1646 0.7489; 0.8353 0.9214 0.2577; 0.6799 0.5015 0.5042; 0.8308 0.7514 0.5080; 0.6760 0.6708 0.7543; 0.8391 0.9233 0.7478", "Sc": "0.1585 0.4087 0.2418; 0.9966 0.4962 0.9811; 0.1605 0.7555 0.0005; 0.1594 0.7541 0.4920; 0.3325 0.9984 0.0075; 0.5015 0.2535 0.0022; 0.3364 0.9991 0.4837; 0.3310 0.1645 0.7360; 0.5043 0.4171 0.7363; 0.3391 0.6713 0.2393; 0.3276 0.4943 0.4876; 0.3315 0.6676 0.7490; 0.6689 0.9987 0.9962; 0.8298 0.4104 0.2480; 0.8341 0.7575 0.9932; 0.6685 0.6695 0.2472", "Si": "0.1607 0.4091 0.7568; 0.8339 0.4093 0.7553", "Mg": "0.9936 0.6686 0.2581; 0.6616 0.4996 0.9946", "N": "0.9973 0.0026 0.1940; 0.1651 0.2303 0.1901; 0.9941 0.1689 0.4440; 0.1433 0.4117 0.4468; 0.9999 0.0110 0.6922; 0.1461 0.2637 0.6944; 0.0003 0.1701 0.9428; 0.1788 0.4042 0.9348; 0.9947 0.5013 0.1816; 0.1650 0.7658 0.2106; 0.9840 0.6549 0.4709; 0.1479 0.9304 0.4431; 0.9980 0.4845 0.7120; 0.1553 0.7595 0.7044; 0.9991 0.6660 0.9265; 0.1542 0.9300 0.9396; 0.3374 0.0038 0.2277; 0.5020 0.2453 0.2166; 0.3289 0.1870 0.4579; 0.5182 0.4132 0.4598; 0.3340 0.9847 0.6948; 0.5157 0.2411 0.6893; 0.3256 0.1688 0.9422; 0.4881 0.4199 0.9348; 0.3442 0.4854 0.2004; 0.5036 0.7696 0.1851; 0.3484 0.6733 0.4546; 0.5215 0.9091 0.4478; 0.3012 0.4867 0.6956; 0.5157 0.7489 0.6937; 0.3396 0.6586 0.9633; 0.4970 0.9058 0.9328; 0.6687 0.0029 0.2068; 0.8325 0.2329 0.1887; 0.6723 0.1633 0.4499; 0.8335 0.4114 0.4570; 0.6712 0.0008 0.6965; 0.8339 0.2578 0.6950; 0.6766 0.1707 0.9350; 0.8271 0.3982 0.9274; 0.6548 0.4922 0.1999; 0.8336 0.7674 0.1975; 0.6723 0.6644 0.4582; 0.8367 0.9178 0.4511; 0.6998 0.5023 0.6977; 0.8339 0.7578 0.7000; 0.6586 0.6721 0.9402; 0.8483 0.9312 0.9333"}}, "run_times": ["one phase's search with PET-MAD, and its r²SCAN+rVV10 relaxations in our DFT code, 2 runs (96 atoms): 185 to 299 s each on 8 vCPUs (Intel Xeon).", "r²SCAN+rVV10 relaxations and responses to fields and strains, for 1 phase, in our DFT code (96 atoms): 833 s on 16 vCPUs (AMD EPYC).", "the phases relaxed again in r²SCAN, in our DFT code, with steps from PET-MAD (96 atoms): 33 s on 8 vCPUs (AMD EPYC).", "r²SCAN relaxations and responses to fields and strains, for 1 phase, in our DFT code (96 atoms): 1,165 s on 16 vCPUs (AMD EPYC).", "the phases relaxed again in PBEsol, in our DFT code, with steps from PET-MAD (96 atoms): 45 s on 8 vCPUs (AMD EPYC).", "PBEsol relaxations and responses to fields and strains, for 1 phase, in our DFT code (96 atoms): 487 s on 16 vCPUs (AMD EPYC).", "the phases relaxed again in LDA, in our DFT code, with steps from PET-MAD (96 atoms): 87 s on 8 vCPUs (Intel Xeon).", "LDA relaxations and responses to fields and strains, for 1 phase, in our DFT code (96 atoms): 425 s on 16 vCPUs (AMD EPYC).", "HSE06 relaxations and responses to fields and strains, for 1 phase, in our DFT code (96 atoms): 4,588 s on 16 vCPUs (Intel Xeon)."]}